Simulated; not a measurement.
{"formula": "Rb3MnH5", "space_group": "I4/mcm", "property": "orbital make-up of the electronic states", "method": {"name": "r²SCAN, with Löwdin's projections of the states", "program": "our DFT code", "known_error": "In our tests on 61 crystals, our DFT code and VASP agreed within 0.05 eV on a centre and 1 point on a share nine times in ten, but another choice of orbitals often changes a share by 10 to 60% of itself, and typically moves a centre by 0.1 eV, or by 0.3 for an early metal's d and 0.7 for a metal's p."}, "notes": ["Our DFT code projects the states on free atoms' orbitals, made orthogonal by Löwdin's method, and our own script averages over energy, so counts and shares are approximate.", "A shell's centre is the mean energy of the middle 80% of its filled states, over all its element's atoms, and its marks are the means around their 10% and 90% points. Its count includes its share of the bonds, so a formally empty shell has one too.", "Energies are from the valence-band top, and states are counted down to −12 eV, or −17 for Rb 4p. A shell may have gaps between its marks, so its centre is a mean and needn't be a level. Weight in a distant band can pull a mark far out, and the centre too.", "The shares of the highest filled and the lowest empty state are means over any states that are degenerate with them. Those within 0.3 eV can differ, since a flatter band nearby can outweigh that state.", "The rest of the states lies in shells that aren't named, such as most elements' outer s, or in no orbital, as between the atoms. Most metals' empty p shells aren't projected on, so their neighbours' counts and shares take in part of that weight.", "These states are calculated without spin–orbit coupling, which would split Rb 4p.", "The remaining notes are on the crystal's structure and ground state.", "r²SCAN can choose the wrong magnetic order, or give one to a crystal that really has none."], "caution": "The crystal's structure or ground state is in some doubt; see the notes after the results.", "structure": {"cell": {"a": 7.91, "c": 12.045}, "sites": [["Rb", "4a", 0, 0, 0.25], ["Rb", "8h", 0.1814, 0.6814, 0], ["Mn", "4b", 0, 0.5, 0.25], ["H", "4c", 0, 0, 0], ["H", "16l", 0.125, 0.625, 0.3393]], "relaxed_in": "r²SCAN", "starting_structure": "a calculated one from the Materials Project"}, "values": {"filled_shells": {"Rb 4p": {"electrons_per_atom": 6.0, "centre_eV": -10.75, "lower_mark_eV": -11.0, "upper_mark_eV": -10.5}, "Mn 3d": {"electrons_per_atom": 5.3, "centre_eV": -2.28, "lower_mark_eV": -3.2, "upper_mark_eV": -0.4}, "H 1s": {"electrons_per_atom": 1.5, "centre_eV": -1.73, "lower_mark_eV": -3.6, "upper_mark_eV": -0.3}}, "shares_within_0.3_eV_of_the_valence_band_top_percent": {"H 1s": 67, "Mn 3d": 22, "the rest": 11}, "shares_within_0.3_eV_of_the_conduction_band_bottom_percent": {"Mn 3d": 71, "H 1s": 3, "the rest": 25}, "shares_of_the_highest_filled_state_percent": {"H 1s": 94, "the rest": 6}, "shares_of_the_lowest_empty_state_percent": {"Mn 3d": 69, "the rest": 31}}, "ground_state": {"method": "r²SCAN", "program": "our DFT code", "energy_above_hull_meV_per_atom": 0, "magnetic_order": "antiferromagnetic"}, "notes_on_the_results": {"notes": ["The highest energy at which Rb 4p holds most of the states is −10.42 eV, and the next band begins 6.00 eV above that.", "The remaining notes are on the crystal's structure and ground state.", "Without a U, the gap in r²SCAN of a compound with moments on an open d shell can be several times too narrow."]}, "run_times": {"this_property": ["Our DFT code, r²SCAN single point with density of states (18 atoms, 4×4×4 k-mesh, 9×9×9 k-mesh for the density of states, spin-polarised): 58 s on 16 vCPUs (AMD EPYC)."]}}